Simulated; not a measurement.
{"property": "XPS core-level shifts at a defect", "host": "wurtzite ZnO", "formula": "ZnO", "space_group": "P6_3mc", "defect": "Al on a site of Zn next to a vacancy of Zn", "symbol": "Al_Zn–v_Zn(-1)", "charge": -1, "series": ["Core-level shifts of Al in wurtzite ZnO", "Core-level shifts of the host's atoms around a guest on a site of Zn next to a vacancy of Zn in wurtzite ZnO"], "method": "Every value is calculated by DFT, and not measured, in the plane-wave PAW program VASP 6.6.1. The cell has 140 sites, on a lattice from r²SCAN in our DFT code, with one mean-value k-point, a cutoff of 410 eV, a finer grid for the density than usual and the PAW files Al_GW, O and Zn. The start is the lowest state of this charge in an earlier search of many sites, shapes and spins, in r²SCAN and HSE06. Its relaxation is in the meta-GGA r²SCAN, as a closed shell. That state's bonds, charges and core levels are used to choose at most three atoms, within 5.5 Å of the defect. On that structure, r²SCAN, the screened hybrid HSE06 and the GGA PBEsol give each one's binding energy as the difference of two total energies (ΔSCF), without and with a whole core hole. Its electron leaves the cell, the valence electrons relax, and the atoms and the other core electrons are held. The hole has no spin, and there is no spin–orbit coupling. Such an energy holds a constant of the PAW file, so only its shift is given, from a reference in the same supercell. Our own code aligns each cell with the perfect one by its far atoms' core levels, and takes out the potential of a charged defect's images, as Kumagai and Oba's point charges (Phys. Rev. B 89, 195205) in the crystal's calculated static permittivity. Bader charges are from critic2, with the smooth valence density summed in the whole density's basins, so they can differ from all-electron ones. The warm-ups start from neutral atoms' density, which in a charged cell draws a harmless warning from VASP's mixer (BRMIX).", "definitions": "A positive shift is to a higher binding energy. It's that between two peaks of one sample, with one Fermi level, in the limit of few defects. A defect that moves the Fermi level also moves all the peaks together, which isn't counted. A charged defect's own potential is counted, with no screening by free carriers or by a nearby defect of the other sign. The initial-state part is from the Kohn–Sham core level in the ground state, and the screening part is the rest, which is negative where the electrons screen the hole better than at the reference. The final state is the one that an SCF with a closed shell reached, and there are no satellites, widths or intensities. Few atoms lie beside a dilute defect, so a shift doesn't show that its peak could be seen. A small v is a vacancy.", "lab_check": "This method missed its lab check, whose mark was a mean miss of 25%. On 36 shifts of a host's atom with one or two known bonds changed, r²SCAN's mean miss was 0.63 eV, or 56% of the measured shifts' mean size (59% in HSE06 and 52% in PBEsol). Of the 34 that were measured at 0.3 eV or more, it gave 33 the right sign and 1 almost no shift, but it gave the smaller shift of Si–H in silicon the wrong sign. All are lines of O, C, Si, Ge or As, so no metal's line was checked, and none was measured at a lone defect in a bulk crystal. They are of the same bond at a surface, at an interface or in a film, where its strain, screening and charge differ. Our shift was too large in 13 of the 14 where our defect was charged (mostly O–H), and too small in 15 of the 22 where it was neutral. On 6 shifts between two forms of a guest, mostly in heavily doped or implanted samples, r²SCAN's mean miss was 2.55 eV (89%), with every sign right. Most of that miss is from two shifts in SiO₂ between forms of opposite charge, which it made about 2.5 times too large.", "known_error": "In our tests in r²SCAN, a cell about twice as large moved 35 shifts at 16 charged defects by a mean 0.02 eV (1.5% of their mean size) and at most 0.08, and 12 shifts at 6 neutral ones by a mean 0.04 eV (6%) and at most 0.15, at a deep defect in silicon. A cutoff of 600 eV with harder PAW files for the light elements moved 20 shifts by a mean 0.01 eV (0.7%). Like atoms' core levels in the perfect cells differ by up to 0.04 eV, and mostly by under 0.01, so a shift of under 0.1 eV means little. Searching 61 defects again, with three times the random moves, found a lower state at 7 of their 183 stable charges (4%).", "notes": ["In our tests on a few gas molecules, the frozen core of this PAW file for Al put two Al 2p shifts a mean 0.15 eV (12%) off all-electron ΔSCF's in PySCF."], "lines": [{"line": "Al 2p", "atom": "Al1", "which": "the defect's own Al", "neighbours_in_r²SCAN": "4 O at 1.73 to 1.80 Å", "Bader_charge_in_r²SCAN_e": 2.47, "against": "the line of Al_Zn(+1) in the same crystal", "shift_eV": {"r²SCAN": -1.03, "HSE06": -1.06, "PBEsol": -0.99}, "agreement_between_methods": "The three methods agree on the sign. They span 0.07 eV, or 7% of their mean size.", "parts_in_r²SCAN_eV": {"initial_state": -1.05, "screening": 0.02}, "alignment_and_images_included_in_r²SCAN_eV": -0.78, "reference_sites_in_r²SCAN": [{"neighbours": "4 O at 1.79 Å", "Bader_charge_e": 2.48}]}, {"line": "O 1s", "atom": "O2", "which": "the O whose bonds the defect changes most, or one of several such, which is on or near a site of its own, 1.7 Å from the nearest part of the defect", "neighbours_in_r²SCAN": "1 Al at 1.73 Å and 2 Zn at 1.93 to 1.94 Å", "Bader_charge_in_r²SCAN_e": -1.43, "against": "the line of O in the perfect crystal", "shift_eV": {"r²SCAN": -0.61, "HSE06": -0.61, "PBEsol": -0.64}, "agreement_between_methods": "The three methods agree on the sign. They span 0.03 eV, or 5% of their mean size.", "parts_in_r²SCAN_eV": {"initial_state": -1.08, "screening": 0.47}, "alignment_and_images_included_in_r²SCAN_eV": -0.39, "reference_sites_in_r²SCAN": [{"neighbours": "4 Zn at 1.97 to 1.98 Å", "Bader_charge_e": -1.27}]}, {"line": "O 1s", "atom": "O7", "which": "of the O at and around the defect, the one with the largest initial-state shift, which is on or near a site of its own, 2.2 Å from the nearest part of the defect", "neighbours_in_r²SCAN": "3 Zn at 1.88 to 1.89 Å", "Bader_charge_in_r²SCAN_e": -1.24, "against": "the line of O in the perfect crystal", "shift_eV": {"r²SCAN": -1.52, "HSE06": -1.58, "PBEsol": -1.45}, "agreement_between_methods": "The three methods agree on the sign. They span 0.13 eV, or 9% of their mean size.", "parts_in_r²SCAN_eV": {"initial_state": -1.56, "screening": 0.04}, "alignment_and_images_included_in_r²SCAN_eV": -0.36, "reference_sites_in_r²SCAN": [{"neighbours": "4 Zn at 1.97 to 1.98 Å", "Bader_charge_e": -1.27}]}], "structure_in_r²SCAN": {"shape": "One Al lies on a 4-fold site of Zn, with 4 O at 1.73 to 1.80 Å. A 4-fold site of Zn is empty, 3.26 Å from the Al.", "largest_force_eV_per_Å": 0.04, "triplet_above_the_closed_shell_at_this_structure_and_k_point_eV": 1.97, "nearest_and_most_shifted_atoms": {"columns": "atom, x, y and z (Å from the defect's middle), Bader charge (e), and initial-state shift (eV; Al 2p, O 1s and Zn 2p) from its own site in the perfect crystal, or for one of the defect's own atoms from its reference", "rows": ["Al1 1.628 -0.007 -0.005 +2.47 -1.05", "O2 0.329 -0.957 -0.632 -1.43 -1.08", "O3 1.636 1.697 -0.566 -1.44 +0.03", "O4 1.635 0.008 1.792 -1.44 +0.03", "O5 3.144 -0.817 -0.555 -1.43 +0.03", "O6 -1.626 2.037 -0.667 -1.24 -1.53", "O7 -3.401 -1.031 -0.678 -1.24 -1.56", "O8 -1.621 0.014 2.313 -1.25 -1.48", "Zn9 -0.042 -0.903 -2.533 +1.28 -0.40", "Zn10 -1.642 1.837 -2.547 +1.27 -0.64", "Zn11 -3.231 -0.919 -2.556 +1.27 -0.65", "Zn12 -0.017 -0.932 2.559 +1.27 -0.43", "Zn13 3.204 -0.905 -2.599 +1.27 -0.05", "Zn14 -3.241 -0.925 2.575 +1.28 -0.66", "Zn15 -1.632 1.881 2.574 +1.28 -0.65", "Zn16 -0.033 2.760 0.015 +1.27 -0.43", "Zn17 -4.818 0.007 0.009 +1.27 -0.69", "Zn18 -3.227 2.769 0.016 +1.27 -0.67", "Zn19 -3.237 -2.774 0.019 +1.27 -0.66"]}, "references": {"Al_Zn(+1)": "One Al lies on a 4-fold site of Zn, with 4 O at 1.79 Å."}, "primitive_cell_Å": ["3.2354 0.0000 0.0000", "-1.6177 2.8020 0.0000", "0.0000 0.0000 5.2115"], "supercell_matrix": [[2, 4, -1], [1, -3, -1], [-4, -3, -1]], "nearest_image_Å": 12.4}, "run_times": ["r²SCAN relaxation in VASP, with core levels and a triplet's single point, 2 runs (139 to 140 atoms): 917 to 1,038 s each on 16 vCPUs (AMD EPYC).", "r²SCAN relaxation of the perfect cell in VASP, with core levels (140 atoms): 606 s on 16 vCPUs (AMD EPYC).", "r²SCAN single point in VASP, and its Bader charges in critic2, 3 runs (139 to 140 atoms): 423 to 525 s each on 16 vCPUs (AMD EPYC).", "r²SCAN single points without a core hole and with each, in VASP, from a semilocal warm-up, 3 runs (139 to 140 atoms): 648 to 1,016 s each on 16 vCPUs (AMD EPYC).", "HSE06 single point without a core hole, in VASP, from a semilocal warm-up, 3 runs (139 to 140 atoms): 999 to 1,319 s each on 16 vCPUs (AMD EPYC, Intel Xeon).", "HSE06 single point with a core hole, in VASP, from a semilocal warm-up, 5 runs (139 to 140 atoms): 931 to 1,996 s each on 16 vCPUs (AMD EPYC, Intel Xeon).", "PBEsol single points without a core hole and with each, in VASP, from a semilocal warm-up, 3 runs (139 to 140 atoms): 407 to 625 s each on 16 vCPUs (AMD EPYC).", "PBEsol single point without a core hole, in VASP, from a semilocal warm-up (140 atoms): 241 s on 16 vCPUs (AMD EPYC)."]}